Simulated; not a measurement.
{"material": "amorphous Dy₀.₇Y₀.₃O₁.₅ on GaN", "family": "amorphous insulators on GaN and silicon carbide", "design": {"channel": "GaN", "host": "Dy", "guest": "Y", "share": 0.3, "nitrogen": 0}, "what": "one periodic stack of partly crystallised Dy₀.₇Y₀.₃O₁.₅ and GaN(0001), with two interfaces", "formula": "Dy28Ga120Y12H18N120O69", "method": "Quenched from the melt with the learned potential PET-MAD, and partly relaxed in r²SCAN (our DFT code) with the channel's inner planes held. The barriers use this stack's line-up, HSE06 edges for the channel, and dielectric-dependent PBE0 edges for the vibrating glass. The channel is two mirrored halves, whose backs are capped with hydrogen and face each other across a gap.", "check_against_measurements": {"summary": "Barriers for holes were compared with 18 photoemission values from three groups, mostly of simple oxides on GaN. A change of insulator within one group's values was 0.63 eV off, against 1.03 eV for predicting no change, but among the metal oxides alone it was hardly better than predicting no change. Barriers for electrons failed the same check (1.6 eV off, no better than no change), and oxynitrides, the interface's own dipole and the other properties are unchecked.", "properties": {"barrier for holes": {"bar": "missed, with an error in a change of 0.63 eV, where 0.5 was allowed and predicting no change gives 1.03", "least_change_taken_as_resolved": "0.65 eV"}}, "failed": {"barrier for electrons": "an error in a change of 1.63 eV, against a bar of 0.50 and 1.60 for predicting no change"}}, "known_limit": "Against 12 measured cases on GaN and SiC, ten of this method's conduction edges were within about 0.8 eV, as often high as low. MgO's was about 3 eV too low, and that of an oxide of Al and Ti 1.5 eV too high. So a change in the barrier for electrons between insulators was no better than predicting none. Where our DFT code holds a lanthanide's 4f shell in the core, it uses pslibrary's PAW files with an added f projector. That projector was set by agreement with VASP, so a repeat in VASP isn't wholly independent.", "caveats": ["The learned potential treated Dy as Y. DFT has Dy with its 4f shell in the core, so the edges leave out any 4f levels.", "By our own rule, a cell is partly crystallised if its cations' strongest Bragg peak is over half a perfect crystal's. Glassy ones have 0.15 to 0.4 of it, and some lie between.", "The hybrid's gaps of these glasses can miss those of real films by about 2 eV either way. Silica's is 9.9 eV against a measured 8.9 (Afanas'ev and Stesmans, 2000), and MgO's barriers on GaN are 2.3 eV for holes and 0.1 for electrons, against a measured 1.2 and 2.8 (Supardan and colleagues, 2019)."], "quench_ps": 13.8, "partly_crystallised": true, "strongest_bragg_peak_of_the_cations": 0.539, "barriers_ev": {"electrons": 1.05, "holes": 1.2}, "r2scan_gap_at_one_k_point_ev": 2.36, "largest_force_left_ev_angstrom": 0.018, "structure_from_learned_potential": {"lattice_angstrom": [[9.567, 5.524, 0.0], [-9.567, 5.524, 0.0], [0.0, 0.0, 45.772]], "sites_fractional": [["Ga", 0.0042, 0.5087, 0.6141], ["Ga", 0.1721, 0.8356, 0.6133], ["Ga", 0.0101, 0.0001, 0.6156], ["Ga", 0.1681, 0.3378, 0.6114], ["Ga", 0.3374, 0.6645, 0.6135], ["Ga", 0.3428, 0.1715, 0.6116], ["Ga", 0.5045, 0.4989, 0.6147], ["Ga", 0.6696, 0.8348, 0.6052], ["Ga", 0.4995, 0.9996, 0.6141], ["Ga", 0.673, 0.3345, 0.6118], ["Ga", 0.8359, 0.6707, 0.6142], ["Ga", 0.8344, 0.1704, 0.6142], ["N", 0.1736, 0.6696, 0.5991], ["N", 0.3367, 0.0007, 0.5984], ["N", 0.1707, 0.169, 0.5994], ["N", 0.3398, 0.5004, 0.5988], ["N", 0.5021, 0.8339, 0.5985], ["N", 0.5079, 0.3388, 0.5981], ["N", 0.6677, 0.6666, 0.5989], ["N", 0.8407, 0.0029, 0.6008], ["N", 0.667, 0.1619, 0.5987], ["N", 0.8373, 0.5066, 0.5988], ["N", 0.0042, 0.8351, 0.5994], ["N", 0.9981, 0.3369, 0.5992], ["Ga", 0.1671, 0.6668, 0.5566], ["Ga", 0.3336, 0.9997, 0.5562], ["Ga", 0.1673, 0.1668, 0.5566], ["Ga", 0.3347, 0.5003, 0.5564], ["Ga", 0.4981, 0.8334, 0.5555], ["Ga", 0.5011, 0.3343, 0.5561], ["Ga", 0.6666, 0.6641, 0.5557], ["Ga", 0.8369, 0.0028, 0.5562], ["Ga", 0.6664, 0.1656, 0.5564], ["Ga", 0.8343, 0.5011, 0.5565], ["Ga", 0.0007, 0.8336, 0.5568], ["Ga", 0.9994, 0.3344, 0.5565], ["N", 0.0, 0.5, 0.5423], ["N", 0.1667, 0.8333, 0.5423], ["N", 0.0, 0.0, 0.5423], ["N", 0.1667, 0.3333, 0.5423], ["N", 0.3333, 0.6667, 0.5423], ["N", 0.3333, 0.1667, 0.5423], ["N", 0.5, 0.5, 0.5423], ["N", 0.6667, 0.8333, 0.5423], ["N", 0.5, 0.0, 0.5423], ["N", 0.6667, 0.3333, 0.5423], ["N", 0.8333, 0.6667, 0.5423], ["N", 0.8333, 0.1667, 0.5423], ["Ga", 0.0, 0.5, 0.4995], ["Ga", 0.1667, 0.8333, 0.4995], ["Ga", 0.0, 0.0, 0.4995], ["Ga", 0.1667, 0.3333, 0.4995], ["Ga", 0.3333, 0.6667, 0.4995], ["Ga", 0.3333, 0.1667, 0.4995], ["Ga", 0.5, 0.5, 0.4995], ["Ga", 0.6667, 0.8333, 0.4995], ["Ga", 0.5, 0.0, 0.4995], ["Ga", 0.6667, 0.3333, 0.4995], ["Ga", 0.8333, 0.6667, 0.4995], ["Ga", 0.8333, 0.1667, 0.4995], ["N", 0.1667, 0.6667, 0.4855], ["N", 0.3333, 1.0, 0.4855], ["N", 0.1667, 0.1667, 0.4855], ["N", 0.3333, 0.5, 0.4855], ["N", 0.5, 0.8333, 0.4855], ["N", 0.5, 0.3333, 0.4855], ["N", 0.6667, 0.6667, 0.4855], ["N", 0.8333, 1.0, 0.4855], ["N", 0.6667, 0.1667, 0.4855], ["N", 0.8333, 0.5, 0.4855], ["N", 0.0, 0.8333, 0.4855], ["N", 1.0, 0.3333, 0.4855], ["Ga", 0.1667, 0.6667, 0.4428], ["Ga", 0.3333, 1.0, 0.4428], ["Ga", 0.1667, 0.1667, 0.4428], ["Ga", 0.3333, 0.5, 0.4428], ["Ga", 0.5, 0.8333, 0.4428], ["Ga", 0.5, 0.3333, 0.4428], ["Ga", 0.6667, 0.6667, 0.4428], ["Ga", 0.8333, 1.0, 0.4428], ["Ga", 0.6667, 0.1667, 0.4428], ["Ga", 0.8333, 0.5, 0.4428], ["Ga", 0.0, 0.8333, 0.4428], ["Ga", 1.0, 0.3333, 0.4428], ["N", 0.0, 0.5, 0.4288], ["N", 0.1667, 0.8333, 0.4288], ["N", 0.0, 0.0, 0.4288], ["N", 0.1667, 0.3333, 0.4288], ["N", 0.3333, 0.6667, 0.4288], ["N", 0.3333, 0.1667, 0.4288], ["N", 0.5, 0.5, 0.4288], ["N", 0.6667, 0.8333, 0.4288], ["N", 0.5, 0.0, 0.4288], ["N", 0.6667, 0.3333, 0.4288], ["N", 0.8333, 0.6667, 0.4288], ["N", 0.8333, 0.1667, 0.4288], ["Ga", 0.0, 0.5, 0.386], ["Ga", 0.1667, 0.8333, 0.386], ["Ga", 0.0, 0.0, 0.386], ["Ga", 0.1667, 0.3333, 0.386], ["Ga", 0.3333, 0.6667, 0.386], ["Ga", 0.3333, 0.1667, 0.386], ["Ga", 0.5, 0.5, 0.386], ["Ga", 0.6667, 0.8333, 0.386], ["Ga", 0.5, 0.0, 0.386], ["Ga", 0.6667, 0.3333, 0.386], ["Ga", 0.8333, 0.6667, 0.386], ["Ga", 0.8333, 0.1667, 0.386], ["N", 0.1667, 0.6667, 0.372], ["N", 0.3333, 1.0, 0.372], ["N", 0.1667, 0.1667, 0.372], ["N", 0.3333, 0.5, 0.372], ["N", 0.5, 0.8333, 0.372], ["N", 0.5, 0.3333, 0.372], ["N", 0.6667, 0.6667, 0.372], ["N", 0.8333, 1.0, 0.372], ["N", 0.6667, 0.1667, 0.372], ["N", 0.8333, 0.5, 0.372], ["N", 0.0, 0.8333, 0.372], ["N", 1.0, 0.3333, 0.372], ["H", 0.3333, 1.0, 0.3497], ["H", 0.1667, 0.1667, 0.3497], ["H", 0.3333, 0.5, 0.3497], ["H", 0.5, 0.8333, 0.3497], ["H", 0.6667, 0.6667, 0.3497], ["H", 0.6667, 0.1667, 0.3497], ["H", 0.8333, 0.5, 0.3497], ["H", 0.0, 0.8333, 0.3497], ["H", 1.0, 0.3333, 0.3497], ["Ga", 0.0049, 0.502, 0.9988], ["Ga", 0.1675, 0.833, 0.001], ["Ga", 0.9985, 0.9963, 0.9995], ["Ga", 0.1639, 0.3276, 0.0002], ["Ga", 0.3341, 0.6667, 0.9984], ["Ga", 0.3293, 0.1632, 0.9998], ["Ga", 0.4974, 0.4974, 0.009], ["Ga", 0.6657, 0.8342, 0.0003], ["Ga", 0.4991, 0.9998, 0.9996], ["Ga", 0.6652, 0.3324, 0.9995], ["Ga", 0.8307, 0.6626, 0.0001], ["Ga", 0.8327, 0.1678, 0.9978], ["N", 0.1689, 0.6656, 0.0141], ["N", 0.3341, 0.0008, 0.0145], ["N", 0.1647, 0.1633, 0.0146], ["N", 0.3303, 0.4986, 0.0142], ["N", 0.4981, 0.8319, 0.0139], ["N", 0.4983, 0.3305, 0.0146], ["N", 0.6648, 0.666, 0.0148], ["N", 0.833, 0.0015, 0.0132], ["N", 0.6664, 0.1665, 0.0136], ["N", 0.8341, 0.4975, 0.0134], ["N", 0.9971, 0.8291, 0.0144], ["N", 0.9989, 0.3318, 0.0134], ["Ga", 0.1667, 0.6663, 0.0564], ["Ga", 0.3337, 0.9999, 0.0567], ["Ga", 0.1663, 0.1659, 0.0567], ["Ga", 0.3306, 0.5002, 0.0575], ["Ga", 0.4993, 0.8332, 0.0563], ["Ga", 0.4999, 0.3305, 0.0577], ["Ga", 0.6688, 0.6689, 0.0578], ["Ga", 0.8341, 0.0013, 0.0561], ["Ga", 0.6671, 0.1662, 0.0561], ["Ga", 0.834, 0.4996, 0.0562], ["Ga", 0.0001, 0.8333, 0.0566], ["Ga", 0.999, 0.3328, 0.0561], ["N", 0.0, 0.5, 0.0707], ["N", 0.1667, 0.8333, 0.0707], ["N", 0.0, 0.0, 0.0707], ["N", 0.1667, 0.3333, 0.0707], ["N", 0.3333, 0.6667, 0.0707], ["N", 0.3333, 0.1667, 0.0707], ["N", 0.5, 0.5, 0.0707], ["N", 0.6667, 0.8333, 0.0707], ["N", 0.5, 0.0, 0.0707], ["N", 0.6667, 0.3333, 0.0707], ["N", 0.8333, 0.6667, 0.0707], ["N", 0.8333, 0.1667, 0.0707], ["Ga", 0.0, 0.5, 0.1135], ["Ga", 0.1667, 0.8333, 0.1135], ["Ga", 0.0, 0.0, 0.1135], ["Ga", 0.1667, 0.3333, 0.1135], ["Ga", 0.3333, 0.6667, 0.1135], ["Ga", 0.3333, 0.1667, 0.1135], ["Ga", 0.5, 0.5, 0.1135], ["Ga", 0.6667, 0.8333, 0.1135], ["Ga", 0.5, 0.0, 0.1135], ["Ga", 0.6667, 0.3333, 0.1135], ["Ga", 0.8333, 0.6667, 0.1135], ["Ga", 0.8333, 0.1667, 0.1135], ["N", 0.1667, 0.6667, 0.1275], ["N", 0.3333, 1.0, 0.1275], ["N", 0.1667, 0.1667, 0.1275], ["N", 0.3333, 0.5, 0.1275], ["N", 0.5, 0.8333, 0.1275], ["N", 0.5, 0.3333, 0.1275], ["N", 0.6667, 0.6667, 0.1275], ["N", 0.8333, 1.0, 0.1275], ["N", 0.6667, 0.1667, 0.1275], ["N", 0.8333, 0.5, 0.1275], ["N", 0.0, 0.8333, 0.1275], ["N", 1.0, 0.3333, 0.1275], ["Ga", 0.1667, 0.6667, 0.1702], ["Ga", 0.3333, 1.0, 0.1702], ["Ga", 0.1667, 0.1667, 0.1702], ["Ga", 0.3333, 0.5, 0.1702], ["Ga", 0.5, 0.8333, 0.1702], ["Ga", 0.5, 0.3333, 0.1702], ["Ga", 0.6667, 0.6667, 0.1702], ["Ga", 0.8333, 1.0, 0.1702], ["Ga", 0.6667, 0.1667, 0.1702], ["Ga", 0.8333, 0.5, 0.1702], ["Ga", 0.0, 0.8333, 0.1702], ["Ga", 1.0, 0.3333, 0.1702], ["N", 0.0, 0.5, 0.1842], ["N", 0.1667, 0.8333, 0.1842], ["N", 0.0, 0.0, 0.1842], ["N", 0.1667, 0.3333, 0.1842], ["N", 0.3333, 0.6667, 0.1842], ["N", 0.3333, 0.1667, 0.1842], ["N", 0.5, 0.5, 0.1842], ["N", 0.6667, 0.8333, 0.1842], ["N", 0.5, 0.0, 0.1842], ["N", 0.6667, 0.3333, 0.1842], ["N", 0.8333, 0.6667, 0.1842], ["N", 0.8333, 0.1667, 0.1842], ["Ga", 0.0, 0.5, 0.227], ["Ga", 0.1667, 0.8333, 0.227], ["Ga", 0.0, 0.0, 0.227], ["Ga", 0.1667, 0.3333, 0.227], ["Ga", 0.3333, 0.6667, 0.227], ["Ga", 0.3333, 0.1667, 0.227], ["Ga", 0.5, 0.5, 0.227], ["Ga", 0.6667, 0.8333, 0.227], ["Ga", 0.5, 0.0, 0.227], ["Ga", 0.6667, 0.3333, 0.227], ["Ga", 0.8333, 0.6667, 0.227], ["Ga", 0.8333, 0.1667, 0.227], ["N", 0.1667, 0.6667, 0.2409], ["N", 0.3333, 1.0, 0.2409], ["N", 0.1667, 0.1667, 0.2409], ["N", 0.3333, 0.5, 0.2409], ["N", 0.5, 0.8333, 0.2409], ["N", 0.5, 0.3333, 0.2409], ["N", 0.6667, 0.6667, 0.2409], ["N", 0.8333, 1.0, 0.2409], ["N", 0.6667, 0.1667, 0.2409], ["N", 0.8333, 0.5, 0.2409], ["N", 0.0, 0.8333, 0.2409], ["N", 1.0, 0.3333, 0.2409], ["H", 0.3333, 1.0, 0.2632], ["H", 0.1667, 0.1667, 0.2632], ["H", 0.3333, 0.5, 0.2632], ["H", 0.5, 0.8333, 0.2632], ["H", 0.6667, 0.6667, 0.2632], ["H", 0.6667, 0.1667, 0.2632], ["H", 0.8333, 0.5, 0.2632], ["H", 0.0, 0.8333, 0.2632], ["H", 1.0, 0.3333, 0.2632], ["Dy", 0.606, 0.5957, 0.8074], ["Y", 0.3142, 0.2874, 0.7415], ["O", 0.537, 0.8859, 0.8412], ["Y", 0.844, 0.8919, 0.8763], ["O", 0.2391, 0.6521, 0.7838], ["Dy", 0.0292, 0.1858, 0.6774], ["O", 0.4082, 0.5462, 0.8343], ["O", 0.8063, 0.656, 0.9606], ["O", 0.0241, 0.9554, 0.8429], ["Dy", 0.8689, 0.3717, 0.6825], ["O", 0.1405, 0.7904, 0.9027], ["O", 0.1147, 0.8835, 0.7893], ["Y", 0.2933, 0.8502, 0.8055], ["O", 0.0178, 0.5007, 0.9585], ["O", 0.4007, 0.1659, 0.7175], ["O", 0.0063, 0.5438, 0.6536], ["O", 0.4695, 0.9192, 0.7152], ["O", 0.3889, 0.0559, 0.8427], ["O", 0.9923, 0.4157, 0.8996], ["O", 0.8091, 0.5966, 0.7896], ["O", 0.8037, 0.0843, 0.8837], ["Dy", 0.3364, 0.4843, 0.6803], ["O", 0.158, 0.357, 0.6509], ["O", 0.1733, 0.3249, 0.9606], ["Dy", 0.0441, 0.8804, 0.7448], ["O", 0.82, 0.1756, 0.9567], ["Y", 0.1998, 0.9682, 0.8719], ["O", 0.489, 0.494, 0.7176], ["O", 0.6593, 0.8257, 0.9605], ["O", 0.9902, 0.2992, 0.7122], ["Dy", 0.9324, 0.1895, 0.7553], ["Dy", 0.6399, 0.6544, 0.9324], ["Dy", 0.2312, 0.0508, 0.6808], ["O", 0.7357, 0.7175, 0.8426], ["Dy", 0.6696, 0.9798, 0.7995], ["O", 0.0079, 0.9888, 0.9601], ["Dy", 0.5937, 0.0847, 0.8645], ["O", 0.3544, 0.6597, 0.6531], ["O", 0.4891, 0.9883, 0.9053], ["Dy", 0.9497, 0.7484, 0.8226], ["O", 0.7458, 0.4871, 0.6972], ["Dy", 0.4971, 0.2117, 0.8072], ["O", 0.5941, 0.7583, 0.7824], ["Dy", 0.8491, 0.4063, 0.8106], ["O", 0.0659, 0.0828, 0.7504], ["O", 0.1622, 0.8643, 0.7095], ["Dy", 0.4782, 0.7033, 0.8695], ["O", 0.8123, 0.6932, 0.9024], ["Dy", 0.5471, 0.3145, 0.6817], ["O", 0.6763, 0.2116, 0.7043], ["Dy", 0.8029, 0.5033, 0.7443], ["O", 0.3341, 0.1721, 0.96], ["Dy", 0.9936, 0.8074, 0.9353], ["O", 0.5171, 0.497, 0.6557], ["O", 0.1803, 0.3666, 0.7657], ["O", 0.3181, 0.6288, 0.7138], ["O", 0.6376, 0.3176, 0.7691], ["Dy", 0.1788, 0.4752, 0.9304], ["Dy", 0.3171, 0.8157, 0.9319], ["Y", 0.0027, 0.2638, 0.8674], ["Dy", 0.545, 0.1141, 0.742], ["O", 0.0345, 0.9779, 0.9022], ["O", 0.8288, 0.7043, 0.6532], ["Dy", 0.4873, 0.1751, 0.9301], ["Dy", 0.0838, 0.6072, 0.8721], ["O", 0.3303, 0.17, 0.8975], ["Y", 0.5291, 0.7801, 0.7373], ["O", 0.838, 0.1635, 0.6554], ["O", 0.8818, 0.5538, 0.8489], ["O", 0.9032, 0.1001, 0.8008], ["Y", 0.683, 0.6528, 0.6901], ["O", 0.6672, 0.3042, 0.8976], ["O", 0.7009, 0.2009, 0.825], ["O", 0.1769, 0.3165, 0.8979], ["O", 0.4793, 0.0102, 0.7853], ["O", 0.5096, 0.5166, 0.8946], ["O", 0.6958, 0.3213, 0.6503], ["O", 0.7058, 0.034, 0.7518], ["Y", 0.6736, 0.9878, 0.9314], ["O", 0.1699, 0.2677, 0.8368], ["Y", 0.1349, 0.5235, 0.7428], ["O", 0.2299, 0.2512, 0.6969], ["Dy", 0.3165, 0.7929, 0.6818], ["O", 0.179, 0.8457, 0.6537], ["O", 0.6593, 0.8334, 0.6988], ["Dy", 0.352, 0.3435, 0.867], ["O", 0.499, 0.9978, 0.9593], ["O", 0.9328, 0.3989, 0.7689], ["O", 0.6427, 0.8117, 0.9023], ["O", 0.383, 0.1791, 0.6504], ["Dy", 0.9851, 0.6976, 0.6815], ["Dy", 0.6532, 0.0214, 0.6837], ["O", 0.8576, 0.726, 0.7242], ["Y", 0.1056, 0.0996, 0.8031], ["O", 0.2892, 0.6476, 0.8948], ["Dy", 0.216, 0.4641, 0.8086], ["O", 0.9943, 0.5601, 0.7167], ["O", 0.6516, 0.3314, 0.9595], ["O", 0.5515, 0.3949, 0.8372], ["O", 0.1506, 0.7791, 0.842], ["O", 0.3344, 0.6555, 0.958], ["O", 0.0401, 0.0156, 0.656], ["Dy", 0.6963, 0.5003, 0.8743], ["O", 0.044, 0.4384, 0.8366], ["Y", 0.8331, 0.3584, 0.9343], ["Y", 0.1655, 0.1596, 0.9321], ["O", 0.488, 0.9627, 0.6536], ["O", 0.1726, 0.8317, 0.9613], ["O", 0.3251, 0.218, 0.7866]]}, "structure_after_r2scan": {"lattice_angstrom": [[9.567, 5.524, 0.0], [-9.567, 5.524, 0.0], [0.0, 0.0, 45.772]], "sites_fractional": [["Ga", 0.002, 0.5082, 0.6144], ["Ga", 0.1693, 0.8349, 0.6136], ["Ga", 0.007, 0.9994, 0.6155], ["Ga", 0.165, 0.3362, 0.6115], ["Ga", 0.3353, 0.6635, 0.6133], ["Ga", 0.3402, 0.1701, 0.6118], ["Ga", 0.5012, 0.4974, 0.6147], ["Ga", 0.6678, 0.8339, 0.6056], ["Ga", 0.4972, 0.9982, 0.614], ["Ga", 0.6703, 0.3335, 0.612], ["Ga", 0.8329, 0.6699, 0.6143], ["Ga", 0.8314, 0.1696, 0.6142], ["N", 0.1714, 0.6692, 0.5993], ["N", 0.3344, 0.9997, 0.5985], ["N", 0.1686, 0.1681, 0.5995], ["N", 0.3368, 0.4989, 0.5988], ["N", 0.5003, 0.8328, 0.5985], ["N", 0.5051, 0.3374, 0.5982], ["N", 0.6649, 0.6652, 0.5989], ["N", 0.8387, 0.0026, 0.6007], ["N", 0.6645, 0.1613, 0.5988], ["N", 0.8351, 0.5057, 0.599], ["N", 0.0016, 0.8342, 0.5995], ["N", 0.9958, 0.3365, 0.5993], ["Ga", 0.1668, 0.6669, 0.5568], ["Ga", 0.3333, 0.9996, 0.5564], ["Ga", 0.1671, 0.1667, 0.5568], ["Ga", 0.3344, 0.5, 0.5565], ["Ga", 0.498, 0.8334, 0.5557], ["Ga", 0.5008, 0.3341, 0.5562], ["Ga", 0.6663, 0.664, 0.5558], ["Ga", 0.8366, 0.0028, 0.5563], ["Ga", 0.666, 0.1656, 0.5565], ["Ga", 0.834, 0.501, 0.5567], ["Ga", 0.0005, 0.8335, 0.557], ["Ga", 0.999, 0.3345, 0.5567], ["N", 0.0, 0.5, 0.5423], ["N", 0.1667, 0.8333, 0.5423], ["N", 0.0, 0.0, 0.5423], ["N", 0.1667, 0.3333, 0.5423], ["N", 0.3333, 0.6667, 0.5423], ["N", 0.3333, 0.1667, 0.5423], ["N", 0.5, 0.5, 0.5423], ["N", 0.6667, 0.8333, 0.5423], ["N", 0.5, 0.0, 0.5423], ["N", 0.6667, 0.3333, 0.5423], ["N", 0.8333, 0.6667, 0.5423], ["N", 0.8333, 0.1667, 0.5423], ["Ga", 0.0, 0.5, 0.4995], ["Ga", 0.1667, 0.8333, 0.4995], ["Ga", 0.0, 0.0, 0.4995], ["Ga", 0.1667, 0.3333, 0.4995], ["Ga", 0.3333, 0.6667, 0.4995], ["Ga", 0.3333, 0.1667, 0.4995], ["Ga", 0.5, 0.5, 0.4995], ["Ga", 0.6667, 0.8333, 0.4995], ["Ga", 0.5, 0.0, 0.4995], ["Ga", 0.6667, 0.3333, 0.4995], ["Ga", 0.8333, 0.6667, 0.4995], ["Ga", 0.8333, 0.1667, 0.4995], ["N", 0.1667, 0.6667, 0.4855], ["N", 0.3333, 1.0, 0.4855], ["N", 0.1667, 0.1667, 0.4855], ["N", 0.3333, 0.5, 0.4855], ["N", 0.5, 0.8333, 0.4855], ["N", 0.5, 0.3333, 0.4855], ["N", 0.6667, 0.6667, 0.4855], ["N", 0.8333, 1.0, 0.4855], ["N", 0.6667, 0.1667, 0.4855], ["N", 0.8333, 0.5, 0.4855], ["N", 0.0, 0.8333, 0.4855], ["N", 1.0, 0.3333, 0.4855], ["Ga", 0.1667, 0.6667, 0.4428], ["Ga", 0.3333, 1.0, 0.4428], ["Ga", 0.1667, 0.1667, 0.4428], ["Ga", 0.3333, 0.5, 0.4428], ["Ga", 0.5, 0.8333, 0.4428], ["Ga", 0.5, 0.3333, 0.4428], ["Ga", 0.6667, 0.6667, 0.4428], ["Ga", 0.8333, 1.0, 0.4428], ["Ga", 0.6667, 0.1667, 0.4428], ["Ga", 0.8333, 0.5, 0.4428], ["Ga", 0.0, 0.8333, 0.4428], ["Ga", 1.0, 0.3333, 0.4428], ["N", 0.0, 0.5, 0.4288], ["N", 0.1667, 0.8333, 0.4288], ["N", 0.0, 0.0, 0.4288], ["N", 0.1667, 0.3333, 0.4288], ["N", 0.3333, 0.6667, 0.4288], ["N", 0.3333, 0.1667, 0.4288], ["N", 0.5, 0.5, 0.4288], ["N", 0.6667, 0.8333, 0.4288], ["N", 0.5, 0.0, 0.4288], ["N", 0.6667, 0.3333, 0.4288], ["N", 0.8333, 0.6667, 0.4288], ["N", 0.8333, 0.1667, 0.4288], ["Ga", 0.0, 0.5, 0.386], ["Ga", 0.1667, 0.8333, 0.386], ["Ga", 0.0, 0.0, 0.386], ["Ga", 0.1667, 0.3333, 0.386], ["Ga", 0.3333, 0.6667, 0.386], ["Ga", 0.3333, 0.1667, 0.386], ["Ga", 0.5, 0.5, 0.386], ["Ga", 0.6667, 0.8333, 0.386], ["Ga", 0.5, 0.0, 0.386], ["Ga", 0.6667, 0.3333, 0.386], ["Ga", 0.8333, 0.6667, 0.386], ["Ga", 0.8333, 0.1667, 0.386], ["N", 0.1667, 0.6667, 0.372], ["N", 0.3333, 1.0, 0.372], ["N", 0.1667, 0.1667, 0.372], ["N", 0.3333, 0.5, 0.372], ["N", 0.5, 0.8333, 0.372], ["N", 0.5, 0.3333, 0.372], ["N", 0.6667, 0.6667, 0.372], ["N", 0.8333, 1.0, 0.372], ["N", 0.6667, 0.1667, 0.372], ["N", 0.8333, 0.5, 0.372], ["N", 0.0, 0.8333, 0.372], ["N", 1.0, 0.3333, 0.372], ["H", 0.3333, 1.0, 0.3497], ["H", 0.1667, 0.1667, 0.3497], ["H", 0.3333, 0.5, 0.3497], ["H", 0.5, 0.8333, 0.3497], ["H", 0.6667, 0.6667, 0.3497], ["H", 0.6667, 0.1667, 0.3497], ["H", 0.8333, 0.5, 0.3497], ["H", 0.0, 0.8333, 0.3497], ["H", 1.0, 0.3333, 0.3497], ["Ga", 0.0044, 0.5026, 0.9989], ["Ga", 0.1669, 0.8337, 0.0006], ["Ga", 0.9983, 0.9974, 0.9994], ["Ga", 0.1637, 0.3285, 0.0], ["Ga", 0.3339, 0.6674, 0.9982], ["Ga", 0.329, 0.164, 0.9995], ["Ga", 0.4971, 0.498, 0.009], ["Ga", 0.6655, 0.8352, 0.0001], ["Ga", 0.4983, 0.0001, 0.9994], ["Ga", 0.6639, 0.3321, 0.9995], ["Ga", 0.8299, 0.6628, 0.9997], ["Ga", 0.832, 0.1689, 0.9977], ["N", 0.1689, 0.6667, 0.0139], ["N", 0.3334, 0.0013, 0.0142], ["N", 0.1646, 0.1642, 0.0145], ["N", 0.3301, 0.4994, 0.0141], ["N", 0.4979, 0.8326, 0.0138], ["N", 0.4976, 0.3308, 0.0146], ["N", 0.6649, 0.6671, 0.0146], ["N", 0.8329, 0.0026, 0.0131], ["N", 0.6658, 0.1665, 0.0136], ["N", 0.8335, 0.4979, 0.0133], ["N", 0.9966, 0.8296, 0.0141], ["N", 0.9987, 0.3325, 0.0133], ["Ga", 0.1667, 0.6666, 0.0563], ["Ga", 0.3336, 1.0, 0.0565], ["Ga", 0.1663, 0.166, 0.0565], ["Ga", 0.3303, 0.5003, 0.0574], ["Ga", 0.4993, 0.8334, 0.0562], ["Ga", 0.4998, 0.3304, 0.0576], ["Ga", 0.669, 0.6692, 0.0577], ["Ga", 0.834, 0.0016, 0.0559], ["Ga", 0.6669, 0.1661, 0.0561], ["Ga", 0.834, 0.4997, 0.056], ["Ga", 0.0, 0.8333, 0.0564], ["Ga", 0.9989, 0.3328, 0.056], ["N", 0.0, 0.5, 0.0707], ["N", 0.1667, 0.8333, 0.0707], ["N", 0.0, 0.0, 0.0707], ["N", 0.1667, 0.3333, 0.0707], ["N", 0.3333, 0.6667, 0.0707], ["N", 0.3333, 0.1667, 0.0707], ["N", 0.5, 0.5, 0.0707], ["N", 0.6667, 0.8333, 0.0707], ["N", 0.5, 0.0, 0.0707], ["N", 0.6667, 0.3333, 0.0707], ["N", 0.8333, 0.6667, 0.0707], ["N", 0.8333, 0.1667, 0.0707], ["Ga", 0.0, 0.5, 0.1135], ["Ga", 0.1667, 0.8333, 0.1135], ["Ga", 0.0, 0.0, 0.1135], ["Ga", 0.1667, 0.3333, 0.1135], ["Ga", 0.3333, 0.6667, 0.1135], ["Ga", 0.3333, 0.1667, 0.1135], ["Ga", 0.5, 0.5, 0.1135], ["Ga", 0.6667, 0.8333, 0.1135], ["Ga", 0.5, 0.0, 0.1135], ["Ga", 0.6667, 0.3333, 0.1135], ["Ga", 0.8333, 0.6667, 0.1135], ["Ga", 0.8333, 0.1667, 0.1135], ["N", 0.1667, 0.6667, 0.1275], ["N", 0.3333, 1.0, 0.1275], ["N", 0.1667, 0.1667, 0.1275], ["N", 0.3333, 0.5, 0.1275], ["N", 0.5, 0.8333, 0.1275], ["N", 0.5, 0.3333, 0.1275], ["N", 0.6667, 0.6667, 0.1275], ["N", 0.8333, 1.0, 0.1275], ["N", 0.6667, 0.1667, 0.1275], ["N", 0.8333, 0.5, 0.1275], ["N", 0.0, 0.8333, 0.1275], ["N", 1.0, 0.3333, 0.1275], ["Ga", 0.1667, 0.6667, 0.1702], ["Ga", 0.3333, 1.0, 0.1702], ["Ga", 0.1667, 0.1667, 0.1702], ["Ga", 0.3333, 0.5, 0.1702], ["Ga", 0.5, 0.8333, 0.1702], ["Ga", 0.5, 0.3333, 0.1702], ["Ga", 0.6667, 0.6667, 0.1702], ["Ga", 0.8333, 1.0, 0.1702], ["Ga", 0.6667, 0.1667, 0.1702], ["Ga", 0.8333, 0.5, 0.1702], ["Ga", 0.0, 0.8333, 0.1702], ["Ga", 1.0, 0.3333, 0.1702], ["N", 0.0, 0.5, 0.1842], ["N", 0.1667, 0.8333, 0.1842], ["N", 0.0, 0.0, 0.1842], ["N", 0.1667, 0.3333, 0.1842], ["N", 0.3333, 0.6667, 0.1842], ["N", 0.3333, 0.1667, 0.1842], ["N", 0.5, 0.5, 0.1842], ["N", 0.6667, 0.8333, 0.1842], ["N", 0.5, 0.0, 0.1842], ["N", 0.6667, 0.3333, 0.1842], ["N", 0.8333, 0.6667, 0.1842], ["N", 0.8333, 0.1667, 0.1842], ["Ga", 0.0, 0.5, 0.227], ["Ga", 0.1667, 0.8333, 0.227], ["Ga", 0.0, 0.0, 0.227], ["Ga", 0.1667, 0.3333, 0.227], ["Ga", 0.3333, 0.6667, 0.227], ["Ga", 0.3333, 0.1667, 0.227], ["Ga", 0.5, 0.5, 0.227], ["Ga", 0.6667, 0.8333, 0.227], ["Ga", 0.5, 0.0, 0.227], ["Ga", 0.6667, 0.3333, 0.227], ["Ga", 0.8333, 0.6667, 0.227], ["Ga", 0.8333, 0.1667, 0.227], ["N", 0.1667, 0.6667, 0.2409], ["N", 0.3333, 1.0, 0.2409], ["N", 0.1667, 0.1667, 0.2409], ["N", 0.3333, 0.5, 0.2409], ["N", 0.5, 0.8333, 0.2409], ["N", 0.5, 0.3333, 0.2409], ["N", 0.6667, 0.6667, 0.2409], ["N", 0.8333, 1.0, 0.2409], ["N", 0.6667, 0.1667, 0.2409], ["N", 0.8333, 0.5, 0.2409], ["N", 0.0, 0.8333, 0.2409], ["N", 1.0, 0.3333, 0.2409], ["H", 0.3333, 1.0, 0.2632], ["H", 0.1667, 0.1667, 0.2632], ["H", 0.3333, 0.5, 0.2632], ["H", 0.5, 0.8333, 0.2632], ["H", 0.6667, 0.6667, 0.2632], ["H", 0.6667, 0.1667, 0.2632], ["H", 0.8333, 0.5, 0.2632], ["H", 0.0, 0.8333, 0.2632], ["H", 1.0, 0.3333, 0.2632], ["Dy", 0.5982, 0.5942, 0.8078], ["Y", 0.3071, 0.2846, 0.7418], ["O", 0.5444, 0.8884, 0.8423], ["Y", 0.8383, 0.8933, 0.8762], ["O", 0.2285, 0.6505, 0.7836], ["Dy", 0.0209, 0.1849, 0.6777], ["O", 0.4021, 0.5459, 0.8344], ["O", 0.8043, 0.6548, 0.9602], ["O", 0.0169, 0.9555, 0.8427], ["Dy", 0.8591, 0.3707, 0.6828], ["O", 0.1367, 0.7917, 0.9025], ["O", 0.1011, 0.8804, 0.789], ["Y", 0.2793, 0.8505, 0.8042], ["O", 0.0164, 0.5017, 0.9585], ["O", 0.3889, 0.1613, 0.7173], ["O", 0.0009, 0.5432, 0.6537], ["O", 0.4582, 0.9168, 0.7147], ["O", 0.3831, 0.0523, 0.8422], ["O", 0.9891, 0.4173, 0.8998], ["O", 0.8002, 0.5926, 0.7902], ["O", 0.8001, 0.086, 0.8841], ["Dy", 0.3286, 0.481, 0.6806], ["O", 0.1515, 0.3531, 0.6509], ["O", 0.1738, 0.3271, 0.9604], ["Dy", 0.0281, 0.8775, 0.7449], ["O", 0.8176, 0.1782, 0.9567], ["Y", 0.1943, 0.9687, 0.8716], ["O", 0.4803, 0.4866, 0.717], ["O", 0.6601, 0.8287, 0.9603], ["O", 0.9803, 0.2981, 0.7123], ["Dy", 0.9211, 0.1876, 0.7552], ["Dy", 0.6368, 0.656, 0.9321], ["Dy", 0.2214, 0.0487, 0.6812], ["O", 0.729, 0.7162, 0.8425], ["Dy", 0.6594, 0.9762, 0.7991], ["O", 0.007, 0.9908, 0.9599], ["Dy", 0.5894, 0.0833, 0.8641], ["O", 0.3475, 0.6555, 0.6528], ["O", 0.4846, 0.9895, 0.9052], ["Dy", 0.9406, 0.747, 0.8229], ["O", 0.7395, 0.4858, 0.697], ["Dy", 0.4908, 0.2118, 0.8073], ["O", 0.5846, 0.7556, 0.7822], ["Dy", 0.8451, 0.408, 0.8113], ["O", 0.0532, 0.0812, 0.7501], ["O", 0.1476, 0.8627, 0.7101], ["Dy", 0.4744, 0.7023, 0.8699], ["O", 0.8076, 0.6951, 0.9021], ["Dy", 0.5377, 0.3128, 0.6822], ["O", 0.6656, 0.2088, 0.7044], ["Dy", 0.7923, 0.4993, 0.7447], ["O", 0.3325, 0.1733, 0.9597], ["Dy", 0.9905, 0.8098, 0.9351], ["O", 0.5085, 0.4931, 0.6556], ["O", 0.1709, 0.3639, 0.7662], ["O", 0.308, 0.6253, 0.7136], ["O", 0.6195, 0.3148, 0.7676], ["Dy", 0.1752, 0.4765, 0.9305], ["Dy", 0.3144, 0.8159, 0.9316], ["Y", 0.9985, 0.2656, 0.8681], ["Dy", 0.5325, 0.1111, 0.7418], ["O", 0.03, 0.9795, 0.902], ["O", 0.8211, 0.7032, 0.6532], ["Dy", 0.4848, 0.1744, 0.9298], ["Dy", 0.0804, 0.6094, 0.8723], ["O", 0.3272, 0.1709, 0.8971], ["Y", 0.5175, 0.7785, 0.7374], ["O", 0.8299, 0.1625, 0.6553], ["O", 0.8772, 0.5551, 0.8495], ["O", 0.8918, 0.0977, 0.8005], ["Y", 0.674, 0.6494, 0.6902], ["O", 0.6638, 0.3071, 0.8979], ["O", 0.6925, 0.2029, 0.8244], ["O", 0.1747, 0.319, 0.8979], ["O", 0.4723, 0.0072, 0.7854], ["O", 0.5055, 0.5198, 0.8941], ["O", 0.6863, 0.3196, 0.6505], ["O", 0.6948, 0.0298, 0.7509], ["Y", 0.6716, 0.9901, 0.9314], ["O", 0.1632, 0.269, 0.8368], ["Y", 0.1243, 0.5194, 0.7428], ["O", 0.2214, 0.2499, 0.6973], ["Dy", 0.3085, 0.7884, 0.6812], ["O", 0.1725, 0.8449, 0.654], ["O", 0.6439, 0.8265, 0.6987], ["Dy", 0.347, 0.3444, 0.8668], ["O", 0.496, 0.9971, 0.9591], ["O", 0.9203, 0.3957, 0.7687], ["O", 0.6386, 0.8127, 0.9025], ["O", 0.3748, 0.1756, 0.6507], ["Dy", 0.9765, 0.6954, 0.6819], ["Dy", 0.6454, 0.0191, 0.6842], ["O", 0.844, 0.7211, 0.7243], ["Y", 0.095, 0.0997, 0.8031], ["O", 0.2851, 0.6495, 0.8948], ["Dy", 0.2098, 0.465, 0.8088], ["O", 0.9849, 0.5577, 0.7169], ["O", 0.6475, 0.3287, 0.9597], ["O", 0.5457, 0.3948, 0.8372], ["O", 0.143, 0.7793, 0.8416], ["O", 0.3336, 0.6567, 0.9578], ["O", 0.0326, 0.0154, 0.6559], ["Dy", 0.6908, 0.4997, 0.8745], ["O", 0.0374, 0.4387, 0.8366], ["Y", 0.8302, 0.3624, 0.9346], ["Y", 0.1642, 0.1614, 0.9318], ["O", 0.4827, 0.9577, 0.6535], ["O", 0.17, 0.8326, 0.9609], ["O", 0.314, 0.2109, 0.7868]]}, "definitions": "The barrier for holes is the channel's valence edge less the insulator's, and that for electrons is the insulator's conduction edge less the channel's. By our own rule, the glass's valence edge passes over one filled level for every 20 anions, which in oxides usually puts it 0.2 to 0.7 eV under the highest, and with nitrogen can put it further. Its conduction edge passes over up to as many empty levels that are spread over fewer than ten atoms.", "run_times": ["r²SCAN and HSE06 on the channel's crystal in our DFT code (4 atoms): 11 s on 16 vCPUs (Intel Xeon).", "melt, quench and vibrations of the glass with PET-MAD, 6 runs (100 atoms): 1,499 to 1,558 s each on 4 vCPUs (AMD EPYC).", "r²SCAN relaxation of the glass in our DFT code, 6 runs (100 atoms): 156 to 472 s each on 16 vCPUs (Intel Xeon).", "levels of the glass in our DFT code, once with HSE06 and twice with dielectric-dependent PBE0, 6 runs (100 atoms): 427 to 939 s each on 16 vCPUs (Intel Xeon).", "melt and quench of the insulator on the channel with PET-MAD, 10 runs (277 atoms): 1,023 to 1,332 s each on 16 vCPUs (AMD EPYC, Intel Xeon).", "r²SCAN relaxation of the stack in our DFT code, 10 runs (367 atoms): 448 to 1,410 s each on 16 vCPUs (Intel Xeon)."]}